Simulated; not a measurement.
{"formula": "Y2S3", "space_group": "P2_1/m", "property": "relaxed structure and ground state", "method": {"name": "revPBE+D3", "program": "dft", "in_general": "The crystal is relaxed with density functional theory in a plane-wave PAW code, using revPBE+D3, with spin. That is revPBE, a GGA functional, with the D3(BJ) correction for dispersion forces. DFT starts from a learned potential's guess (PET-MAD or PET-OMat) where that lies near the starting structure, and from the starting structure too where the guess goes far. A few collinear magnetic orders are tried wherever a moment survives, and the relaxation keeps the starting symmetry unless such an order lowers it. All this is at 0 K, for perfectly ordered crystals, without zero-point energy, spin–orbit coupling or a Hubbard U."}, "structure": {"cell": {"a": 10.097, "b": 3.962, "c": 17.382, "beta": 98.72}, "sites": [["Y", "2e", 0.0154, 0.25, 0.1026], ["Y", "2e", 0.3106, 0.25, 0.4783], ["Y", "2e", 0.3123, 0.25, 0.7793], ["Y", "2e", 0.3755, 0.25, 0.0696], ["Y", "2e", 0.6702, 0.25, 0.7195], ["Y", "2e", 0.9493, 0.25, 0.3844], ["S", "2e", 0.1332, 0.25, 0.967], ["S", "2e", 0.1768, 0.25, 0.3146], ["S", "2e", 0.2356, 0.25, 0.6259], ["S", "2e", 0.4455, 0.25, 0.9246], ["S", "2e", 0.494, 0.25, 0.2331], ["S", "2e", 0.5466, 0.25, 0.5768], ["S", "2e", 0.7873, 0.25, 0.8707], ["S", "2e", 0.8639, 0.25, 0.2191], ["S", "2e", 0.8858, 0.25, 0.5344]], "relaxed_in": "revPBE+D3", "starting_structure": "a measured one from the Crystallography Open Database", "before_relaxation": {"space_group": "P2_1/m", "cell": {"a": 10.174, "b": 4.011, "c": 17.523, "beta": 98.6}, "sites": [["Y", "2e", 0.0132, 0.25, 0.102], ["Y", "2e", 0.3111, 0.25, 0.4797], ["Y", "2e", 0.3131, 0.25, 0.7798], ["Y", "2e", 0.375, 0.25, 0.0699], ["Y", "2e", 0.6711, 0.25, 0.719], ["Y", "2e", 0.9507, 0.25, 0.3847], ["S", "2e", 0.1337, 0.25, 0.9683], ["S", "2e", 0.1794, 0.25, 0.3155], ["S", "2e", 0.2326, 0.25, 0.6269], ["S", "2e", 0.4486, 0.25, 0.9243], ["S", "2e", 0.4923, 0.25, 0.232], ["S", "2e", 0.5495, 0.25, 0.5758], ["S", "2e", 0.7891, 0.25, 0.8698], ["S", "2e", 0.8629, 0.25, 0.2183], ["S", "2e", 0.8847, 0.25, 0.5333]]}}, "values": {"volume_Å3_per_atom": 22.91, "density_g_per_cm3": 3.97, "formation_energy_eV_per_atom": -2.229, "band_gap_eV": 1.45, "least_direct_gap_eV": 1.45, "magnetic_order": "none"}, "measured": ["Measured at 293 K: a = 10.174 Å, b = 4.011 Å, c = 17.523 Å and β = 98.60° (European Journal of Solid State and Inorganic Chemistry 29, 1015, 1992; COD 4030479). The relaxed volume is 2.8% smaller. In the measured cell, the relaxed fractional coordinates put every atom within 0.04 Å of its measured place."], "notes_on_the_results": {"notes": ["Relaxed Y₂S₃: space group P2_1/m, 30 atoms in the primitive cell, 22.91 Å³ per atom, 3.97 g/cm³", "Neighbours: Y1 and Y3 have 6 S at 2.66 to 2.81 Å [YS₆ octahedron, angles 76 to 110°]. Y2, Y4 and Y6 have 7 S at 2.67 to 2.96 Å. Y5 has 6 S at 2.60 to 2.79 Å [YS₆ octahedron, angles 85 to 98°]. S1, S2 and S8 have 4 Y at 2.63 to 2.96 Å. S3 has 4 Y (1 at 2.66, 2 at 2.71 and 1 at 2.78 Å). S4 and S6 have 4 Y at 2.60 to 2.72 Å. S5, S7 and S9 have 5 Y at 2.71 to 2.91 Å. The shortest Y–Y distance is 3.76 Å.", "Formation energy: −2.229 eV per atom, from hcp Y (space group P6_3/mmc) and orthorhombic S₈ (space group Fddd).", "Magnetism: no moments survive from a start with parallel spins.", "Band gap (revPBE+D3): 1.45 eV, direct, at Γ."]}, "run_times": {"this_calculation": ["revPBE+D3 single point (30 atoms, 16 k-points, spin-polarised): 1.9 min on 4 vCPUs (Intel Xeon).", "revPBE+D3 single point (30 atoms, 60 k-points): 18 s on 16 vCPUs (Intel Xeon).", "revPBE+D3 relaxation (30 atoms, 16 k-points, 7 steps): 15 s on 16 vCPUs (AMD EPYC).", "revPBE+D3 single point with band energies (30 atoms, 16 k-points, bands at 52 k-points): 14 s on 16 vCPUs (AMD EPYC).", "revPBE+D3 single point with band energies (30 atoms, 16 k-points, bands at 5 k-points): 46 s on 4 vCPUs (Intel Xeon).", "s-dftd3, D3 dispersion energies at several volumes (30 atoms): 2 s on 4 vCPUs (AMD EPYC).", "Together these used 23 vCPU-minutes."]}}